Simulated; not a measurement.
{"formula": "CuMn2O6", "space_group": "P-31m", "property": "plasma frequency and Fermi velocity", "method": {"name": "r²SCAN+U (U = 3 eV on Cu and 1.7 eV on Mn)", "program": "The DFT code and BoltzTraP2 26.3.1", "known_error": "In our tests on 28 metals, its plasma frequencies missed the measured ones by 13% in the median and were mostly too high, most of all in the magnets Fe and FeSn, at 1.7 and 2.6 times the measured."}, "notes": ["BoltzTraP2 interpolated the bands from 1789 irreducible k-points. The sums over the Fermi surface are at 300 K, without spin–orbit coupling, averaged over magnetic domains. The plasma frequency is Drude's, unscreened. All electrons are taken to have one mean free path λ, which isn't calculated. Correlations that make electrons heavier are left out.", "These figures depend on the U, and this method can leave a real Mott insulator metallic.", "These are the figures of the magnetic order that is given, and can change much with that order.", "The remaining notes are on the crystal's structure and ground state.", "r²SCAN+U can choose the wrong magnetic order, or give one to a crystal that really has none."], "caution": "The crystal's structure or ground state is in some doubt; see the notes after the results.", "structure": {"cell": {"a": 4.856, "c": 4.164}, "sites": [["Cu", "1a", 0, 0, 0], ["Mn", "2d", "1/3", "2/3", 0.5], ["O", "6k", 0.3539, 0, 0.2552]], "relaxed_in": "r²SCAN+U (U = 3 eV on Cu and 1.7 eV on Mn)", "starting_structure": "a calculated one, made by putting other elements into a structure from the Materials Project or the Crystallography Open Database and relaxing it with the learned potential PET-OMat"}, "values": {"plasma_frequency_eV": 1.46, "rms_fermi_velocity_1e5_m_per_s": 1.39, "resistivity_times_mean_free_path_1e-16_ohm_m2": 34.8, "lowest_plasma_frequency_eV": 1.4, "highest_plasma_frequency_eV": 1.57, "resistivity_times_mean_free_path_along_best_axis_1e-16_ohm_m2": 31.0, "resistivity_times_mean_free_path_along_worst_axis_1e-16_ohm_m2": 37.1, "spin_polarisation_of_current_percent": 100}, "ground_state": {"method": "r²SCAN+U", "program": "dft", "energy_above_hull_meV_per_atom": 151, "magnetic_order": "ferrimagnetic"}, "notes_on_the_results": {"notes": ["The plasma frequency is 1.40 eV in the ab plane and 1.57 along c, with a root mean square of 1.46.", "The resistivity times λ is 37.1 × 10⁻¹⁶ Ω m² in the ab plane and 31.0 along c, with a harmonic mean of 34.8.", "The mean plasma frequency is 1.46 eV for the majority spin and 0.00 eV for the minority spin, which add in squares. In these sums the two spins have 0.40 and 0.00 states per eV and atom. With one relaxation time, the current's spin polarisation is 100%, in favour of the majority spin.", "The remaining notes are on the crystal's structure and ground state.", "In its magnetic order, a distortion strains the crystal by up to 2.7% and shifts atoms by up to 0.07 Å, which is averaged out in the structure that is given.", "The crystal comes out as a metal with its U, which suits insulators: a U favours moments, and an order of charges or orbitals that would open a gap can be missed."]}, "run_times": {"this_property": ["r²SCAN+U single point with band energies, 6 runs (9 atoms, 1,008 k-points, spin-polarised): from 21 s (bands at 256 k-points) to 32 s (bands at 894 k-points) on 16 vCPUs (AMD EPYC), summing to 2.9 min.", "BoltzTraP2, band interpolation and Boltzmann transport, 3 runs (9 atoms, 4 bands): from 4 s (256 irreducible k-points) to 13 s (1,789 irreducible k-points) on 4 vCPUs (AMD EPYC), summing to 22 s.", "Together these used 48 vCPU-minutes."]}}